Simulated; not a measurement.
{"formula": "CaP4O11", "space_group": "Cmce", "property": "electric field gradients and quadrupole couplings", "method": {"name": "r²SCAN", "program": "dft", "known_error": "In our tests on 74 crystals, 83 quadrupole couplings of various elements lay typically 10% from the measured ones, and within 25% four times in five, though small ones can be far off."}, "notes": ["The gradients are for atoms at rest. Vzz is the tensor's principal value of largest size. A coupling is the size of eQVzz/h, for the isotope's tabulated quadrupole moment Q (Stone, IAEA, INDC(NDS)-0833, 2021). A site's number counts its element's sites in the structure's order.", "The remaining notes are on the crystal's structure and ground state.", "The gap in r²SCAN is typically 20 to 30% too narrow, by our tests."], "values": {"sites": {"Ca": {"Vzz_1e21_V_per_m2": -1.6, "asymmetry": 0.16, "isotope": "43Ca", "quadrupole_coupling_size_MHz": 1.58, "highest_NQR_line_MHz": 0.337}, "P1": {"Vzz_1e21_V_per_m2": -10.0, "asymmetry": 0.48}, "P2": {"Vzz_1e21_V_per_m2": -10.4, "asymmetry": 0.4}, "P3": {"Vzz_1e21_V_per_m2": -6.28, "asymmetry": 0.34}, "O1": {"Vzz_1e21_V_per_m2": 14.4, "asymmetry": 0.31, "Vzz_axis": "at 21° to its shortest bond (to P)", "isotope": "17O", "quadrupole_coupling_size_MHz": 8.89, "highest_NQR_line_MHz": 2.62}, "O2": {"Vzz_1e21_V_per_m2": 7.88, "asymmetry": 0.03, "Vzz_axis": "towards a neighbouring P", "isotope": "17O", "quadrupole_coupling_size_MHz": 4.88, "highest_NQR_line_MHz": 1.46}, "O3": {"Vzz_1e21_V_per_m2": 8.09, "asymmetry": 0.04, "Vzz_axis": "towards a neighbouring P", "isotope": "17O", "quadrupole_coupling_size_MHz": 5.01, "highest_NQR_line_MHz": 1.5}, "O4": {"Vzz_1e21_V_per_m2": 14.0, "asymmetry": 0.27, "Vzz_axis": "at 20° to its shortest bond (to P)", "isotope": "17O", "quadrupole_coupling_size_MHz": 8.67, "highest_NQR_line_MHz": 2.56}, "O5": {"Vzz_1e21_V_per_m2": 8.21, "asymmetry": 0.11, "Vzz_axis": "towards a neighbouring P", "isotope": "17O", "quadrupole_coupling_size_MHz": 5.08, "highest_NQR_line_MHz": 1.52}, "O6": {"Vzz_1e21_V_per_m2": 7.85, "asymmetry": 0.13, "Vzz_axis": "towards a neighbouring P", "isotope": "17O", "quadrupole_coupling_size_MHz": 4.86, "highest_NQR_line_MHz": 1.45}, "O7": {"Vzz_1e21_V_per_m2": 13.3, "asymmetry": 0.39, "Vzz_axis": "at 25° to its shortest bond (to P)", "isotope": "17O", "quadrupole_coupling_size_MHz": 8.21, "highest_NQR_line_MHz": 2.4}}}, "structure": {"cell": {"a": 12.715, "b": 12.182, "c": 12.708}, "sites": [["Ca", "8f", 0, 0.2335, 0.0281], ["P", "8d", 0.1792, 0, 0], ["P", "8f", 0, 0.094, 0.2876], ["P", "16g", 0.1736, 0.0619, 0.6622], ["O", "8e", 0.25, 0.3905, 0.25], ["O", "8f", 0, 0.1339, 0.3969], ["O", "8f", 0, 0.1667, 0.1958], ["O", "16g", 0.0979, 0.0096, 0.2697], ["O", "16g", 0.1251, 0.1047, 0.9788], ["O", "16g", 0.1266, 0.1502, 0.601], ["O", "16g", 0.2386, 0.0238, 0.403]], "relaxed_in": "r²SCAN", "starting_structure": "a calculated one from the Materials Project"}, "ground_state": {"method": "r²SCAN", "program": "dft", "energy_above_hull_meV_per_atom": 0, "magnetic_order": "none"}, "notes_on_the_results": {"notes": ["By Löwdin's projections, O1's p orbital along the axis of Vzz holds 1.47 electrons, and the two across it 1.81 each on average; O4's p orbital along the axis of Vzz holds 1.48 electrons, and the two across it 1.81 each on average; O7's p orbital along the axis of Vzz holds 1.47 electrons, and the two across it 1.80 each on average. These counts move charge from anions to cations, so they compare only between sites with like neighbours, and to about 0.03 electron. In our tests such counts followed large changes of a gradient, but not always those of about 10%."]}, "run_times": {"this_property": ["r²SCAN single point with electric field gradients (64 atoms, 36 k-points): 35 s on 16 vCPUs (Intel Xeon).", "r²SCAN single point (64 atoms, 36 k-points): 68 s on 16 vCPUs (Intel Xeon).", "Together these used 27 vCPU-minutes."]}}